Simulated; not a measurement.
{"formula": "Cs2SeBr4Cl2", "space_group": "I4/mmm", "property": "lattice thermal conductivity", "of": {"temperature_K": 300}, "method": {"name": "the phonons' Boltzmann equation with three-phonon, four-phonon and isotope scattering, and wave-like tunnelling between branches, on forces from r²SCAN+rVV10", "program": "The DFT code, phono3py 4.13 and FourPhonon 1.3, with our own scripts for the force constants", "known_error": "In our test of r²SCAN near 300 K on 7 crystals with such strongly damped phonons, it was typically a factor of 1.4 from the measured value, and mostly too low."}, "notes": ["Br and Cl are ordered here on sites with like surroundings, over which a real sample may mix them at random. The conductivity is the ordered model's. Scattering by disorder is left out, so the disordered alloy's may be several times lower, above all where it mixes unlike masses.", "The conductivity is a mean over directions, for the perfect lattice as it is at 0 K, whether or not that survives to this temperature.", "The force constants were fitted to the forces in 86 randomly displaced supercells, with Born charges found by perturbation theory with r²SCAN.", "The strongest bonds set the cubic forces' share, which says little of a loosely held atom.", "The carriers' medians are weighted by the heat that each mode carries, and that of the free path needn't be the product of the other two. These medians follow whichever modes still carry the heat, so more scattering can raise them.", "Branches are counted from the lowest at each wavevector.", "The phonons' mesh has 1,134 wavevectors, and a listed mode's share of the heat is that of all its equivalent wavevectors together. The modes nearest Γ also stand for the longer waves that the mesh misses, so their shares, and those of the lowest frequencies, depend on the mesh. The four-phonon rates are sampled at random, so the lifetime and share of a mode that is scattered mostly that way can be far off.", "Tunnelling between branches is in the conductivity, and is left out of the shares of the heat and of the medians.", "Wavevectors q are in the reciprocal axes of the conventional cell.", "The remaining notes are on the crystal's structure and ground state.", "The gap of a halide in r²SCAN+rVV10 is typically 25 to 35% too narrow, by our tests."], "caution": "Some of these results are doubtful; see the notes after them.", "values": {"conductivity_W_per_m_K": 0.66, "conductivity_by_axis_W_per_m_K": {"a": 0.58, "b": 0.58, "c": 0.82}, "isotopically_pure_conductivity_W_per_m_K": 0.69, "conductivity_in_100_nm_grains_W_per_m_K": 0.6, "conductivity_by_axis_within_one_100_nm_grain_W_per_m_K": {"a": 0.53, "b": 0.53, "c": 0.73}, "frequency_below_which_heat_is_carried_in_100_nm_grains_cm-1": {"50%": 36, "90%": 251}, "percent_of_heat_by_the_lowest_three_branches_in_100_nm_grains": 55, "lattice_thermal_diffusivity_mm2_per_s": 0.53, "isochoric_heat_capacity_MJ_per_m3_K": 1.24, "heat_carriers": {"median_free_path_nm": 7.0, "median_speed_km_per_s": 1.5, "median_lifetime_ps": 4.2, "percent_of_heat_capacity_that_carries_half_the_heat": 2.5}, "frequency_below_which_heat_is_carried_cm-1": {"50%": 34, "90%": 248}, "percent_of_heat_by_frequency_cm-1": {"0 to 50": 65, "50 to 100": 8, "100 to 150": 1, "150 to 200": 0, "200 to 250": 16, "250 to 300": 9}, "percent_of_heat_by_branch": {"1": 18, "2": 19, "3": 22, "4": 2, "5": 3, "6": 3, "7 to 27": 33}, "modes_that_carry_the_most_heat": [{"branch": 3, "at": "q = (0, 0, 1/7)", "equivalent_wavevectors": 2, "frequency_cm-1": 11, "speed_km_per_s": 2.4, "lifetime_ps": 66, "percent_of_heat": 2.7}, {"branch": 3, "at": "q = (1/9, 0, 0)", "equivalent_wavevectors": 4, "frequency_cm-1": 13, "speed_km_per_s": 2.6, "lifetime_ps": 22, "percent_of_heat": 2.5}, {"branch": 3, "at": "q = (1/9, 0, 1/7)", "equivalent_wavevectors": 8, "frequency_cm-1": 18, "speed_km_per_s": 2.6, "lifetime_ps": 11, "percent_of_heat": 2.1}, {"branch": 2, "at": "q = (1/9, 0, 1/7)", "equivalent_wavevectors": 8, "frequency_cm-1": 9, "speed_km_per_s": 1.3, "lifetime_ps": 32, "percent_of_heat": 1.6}, {"branch": 3, "at": "q = (1/9, 1/9, 0)", "equivalent_wavevectors": 4, "frequency_cm-1": 16, "speed_km_per_s": 2.3, "lifetime_ps": 19, "percent_of_heat": 1.4}, {"branch": 3, "at": "q = (1/9, 1/9, 1/7)", "equivalent_wavevectors": 8, "frequency_cm-1": 21, "speed_km_per_s": 2.4, "lifetime_ps": 8.8, "percent_of_heat": 1.2}, {"branch": 3, "at": "q = (2/9, 1/9, 1/7)", "equivalent_wavevectors": 16, "frequency_cm-1": 30, "speed_km_per_s": 2.3, "lifetime_ps": 5.7, "percent_of_heat": 1.2}, {"branch": 25, "at": "q = (2/9, 1/9, 1/7)", "equivalent_wavevectors": 16, "frequency_cm-1": 230, "speed_km_per_s": 2.7, "lifetime_ps": 3.8, "percent_of_heat": 1.0}], "heat_capacity_weighted_anharmonic_linewidth_percent_of_frequency": 4.3, "cubic_forces_at_classical_thermal_displacements_percent_of_harmonic": 22, "four_phonon_percent_of_heat_carrying_phonons_scattering": 21, "tunnelling_percent_of_conductivity": 14}, "structure": {"cell": {"a": 7.415, "c": 10.645}, "sites": [["Cs", "4d", 0, 0.5, 0.25], ["Se", "2a", 0, 0, 0], ["Br", "8h", 0.2467, 0.2467, 0], ["Cl", "4e", 0, 0, 0.2281]], "relaxed_in": "r²SCAN+rVV10", "starting_structure": "a calculated one from the Alexandria database"}, "ground_state": {"method": "r²SCAN+rVV10", "program": "dft", "energy_above_hull_meV_per_atom": 4, "magnetic_order": "none"}, "notes_on_the_results": {"notes": ["The conductivity would be 28% higher without four-phonon scattering, and 1% lower in the relaxation-time approximation.", "Our own correction for the longest sound waves, which phono3py's mesh samples poorly, gives 6% of the conductivity.", "The grains' walls are taken to scatter every phonon. The conductivity in grains includes 0.09 W/(m K) of tunnelling, which was calculated again with the walls' scattering added to the modes' widths. The values by axis within one grain include tunnelling.", "Tunnelling isn't calculated again for the mean values without four-phonon scattering and with one isotope of each element, but is held at 0.09 W/(m K).", "By the fitted force constants, the lowest optical mode at Γ is 40 cm⁻¹, with 51% of its kinetic energy on Cs and 42% on Br; and the lowest mode of the waves that double the cell, at q = (1/2, 0, 1/2), is 27 cm⁻¹, moving the atoms mostly perpendicular to c, with 47% of its kinetic energy on Br, 28% on Cs, 14% on Se and 11% on Cl. Under 40 cm⁻¹ the fit can be off by tens of cm⁻¹, and can hide a weak instability. A mode can be low because its atoms are heavy, so these shares needn't show which atom is held most loosely.", "At 300 K its phonons are strongly damped. Heat then also shifts their frequencies, which is left out, and can change the value by a third or more.", "A separate calculation of its harmonic spectrum, by frozen waves, found no imaginary mode at its own wavevectors."]}, "run_times": {"this_property": ["Drawing of randomly displaced supercells: 1 s on 4 vCPUs (AMD EPYC).", "r²SCAN+rVV10 single point, 74 runs: from 11 s (27 atoms, 4 k-points) to 33 s (36 atoms, 4 k-points) on 4 vCPUs (Intel Xeon), summing to 28 min.", "r²SCAN+rVV10 single point, 16 runs: from 4 s (27 atoms, 9 k-points) to 42 s (45 atoms, 4 k-points) on 16 vCPUs, summing to 3.2 min.", "r²SCAN DFPT permittivity and Born charges with their ground state (9 atoms, 75 k-points, further k-points of its own for the field's response): 16 s on 16 vCPUs (Intel Xeon).", "phono3py and FourPhonon, phonon Boltzmann transport with three-phonon scattering and randomly sampled four-phonon processes, after a fit of force constants to given forces (9 atoms, 1,134 three-phonon q-points): 3.7 min on 16 vCPUs (AMD EPYC).", "Together these used 3.8 vCPU-hours."]}}